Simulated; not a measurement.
{"formula": "Sr3TiRuO7", "space_group": "I4mm", "property": "surface energy and work function", "of": {"face": "(1 0 3)", "terminations": ["O, with Sr at 0.54 Å, O at 0.70 Å, Sr at 0.90 Å, O at 1.43 Å and RuO at 1.70 Å beneath it as cut", "TiO, with O at 0.40 Å beneath it as cut"]}, "method": {"name": "r²SCAN on a slab", "program": "dft", "known_error": "In our r²SCAN tests on four faces of Fe and Ni, work functions were 0.25 to 1.0 eV too low, and Fe's mean surface energy matched measurement; other magnets' are untested."}, "notes": ["The slab was started in the crystal's magnetic order, and no other was tried at the face.", "The surface stress is rough: in our test on one face of a metal, it went from 0.8 to 1.9 N/m with the mesh and the thickness.", "The moments are sizes, for each element's outermost atoms, however deep those lie. Each is within a sphere whose radius is about 0.4 of its atom's shortest bond, so a change in that bond at the face changes the value by that alone.", "The cut breaks 28.3 Sr–O (2.44 to 2.79 Å), 4.3 Ti–O (1.95 to 1.97 Å) and 2.2 Ru–O (1.95 Å) bonds per nm², for the two new faces together.", "The slab's two sides differ, so its energy and stress are their means, and any pair of numbers is in the order of the terminations.", "The slab is bare and stoichiometric. A learned potential (PET-OMat) chose its cut and starting positions, from which r²SCAN relaxed it, with its middle held. A reconstruction may have been missed, and no other thickness was tried.", "The remaining notes are on the crystal's structure and ground state.", "Without a U, r²SCAN can turn an insulating oxide or halide with moments into a metal.", "r²SCAN can give a metal moments that are too large, or that the real one lacks, and can choose the wrong order."], "caution": "The crystal's structure or ground state is in some doubt; see the notes after the results.", "values": {"mean_surface_energy_J_per_m2": 1.49, "work_function_eV": [2.92, 3.12], "mean_tensile_surface_stress_averaged_over_directions_N_per_m": -0.2, "outer_atoms_move_out_from_slab_middle_A": [{"O": -0.14}, {"Ti": -0.16, "O": 0.26}], "moment_within_spheres_of_topmost_atoms_μB": [{"Ru": 1.31}, {"Ru": 1.45}], "their_moment_within_spheres_in_the_crystal_μB": [{"Ru": 1.1}, {"Ru": 1.1}]}, "structure": {"cell": {"a": 3.906, "c": 20.438}, "sites": [["Sr", "2a", 0, 0, 0], ["Sr", "2a", 0, 0, 0.1831], ["Sr", "2a", 0, 0, 0.3695], ["Ti", "2a", 0, 0, 0.5864], ["Ru", "2a", 0, 0, 0.7816], ["O", "2a", 0, 0, 0.491], ["O", "2a", 0, 0, 0.6829], ["O", "2a", 0, 0, 0.8806], ["O", "4b", 0, 0.5, 0.0878], ["O", "4b", 0, 0.5, 0.2806]], "relaxed_in": "r²SCAN", "starting_structure": "a calculated one from the Materials Project", "slab": {"atoms": 48, "thickness_A": 13.6, "surface_cell": {"a": 3.91, "b": 11.94, "gamma": 99.4}}}, "ground_state": {"method": "r²SCAN", "program": "dft", "energy_above_hull_meV_per_atom": 6, "magnetic_order": "ferromagnetic", "kind_of_order_is_decided_in_this_method": false}, "notes_on_the_results": {"notes": ["Another cut of this face gives 1.46 J/m², as the mean of its two sides.", "The remaining notes are on the crystal's structure and ground state.", "The magnetic order is undecided, since the lowest states are too close to rank with confidence.", "The Ru ions lie on a symmetry axis and, by a rough count from the net moment, may have their d level partly filled, and no run started from a Jahn–Teller distortion that alternates from ion to ion. So r²SCAN could have missed a gap that needs such a distortion, or an order of the orbitals or charges.", "The ground state leaves out spin–orbit coupling, which is strong on Ru, and can change or remove the moments, and with them the order and any gap."]}, "run_times": {"this_property": ["The learned potential PET-OMat, first guess at the structure, which DFT may not use (12 atoms): 7 s on 4 vCPUs (AMD EPYC).", "The learned potential PET-OMat, screening and relaxations of candidate slabs, 4 runs: from 1.9 min (at most 168 atoms, 1 face) to 4.9 min (at most 96 atoms, 13 faces) on 16 vCPUs (AMD EPYC), summing to 11 min.", "r²SCAN relaxation in a fixed cell, 6 runs (spin-polarised, cell with vacuum): from 30 s (12 atoms, 100 k-points, 5 steps) to 18 min (48 atoms, 40 k-points, 7 steps) on 16 vCPUs, summing to 44 min.", "r²SCAN single point, 10 runs (spin-polarised): from 28 s (12 atoms, 196 k-points, cell with vacuum) to 13 min (48 atoms, 70 k-points, cell with vacuum) on 16 vCPUs, summing to 59 min.", "Together these used 30 vCPU-hours.", "These runs were for 6 cuts of its faces together."]}}